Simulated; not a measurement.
{"material": "K₀.₅Na₀.₅Ta₀.₂₅Nb₀.₇₅O₃/LaScO₃ on Ba₀.₅Ca₀.₅SnO₃(001)", "family": "junctions of perovskite oxides", "design": {"substrate": "Ba0.5Ca0.5SnO3", "face": "001", "first": "K0.5Na0.5Ta0.25Nb0.75O3", "second": "LaScO3"}, "junction": "K₀.₅Na₀.₅Ta₀.₂₅Nb₀.₇₅O₃/LaScO₃ on Ba₀.₅Ca₀.₅SnO₃(001)", "structure": "perovskite", "substrate": "Ba₀.₅Ca₀.₅SnO₃", "face": "(001)", "method": {"program": "dft", "version": "0.2.0 for most permittivities and relaxations of superlattices", "settings": "PAW at 520 eV. Each layer is relaxed in r²SCAN as a strained bulk crystal. Its band edges are those of a dielectric-dependent hybrid, which is PBE0 with its share of exact exchange set once to the inverse of the layer's electronic permittivity in r²SCAN. r²SCAN adds the shifts from a finer k-mesh and from spin–orbit coupling. The potentials at the atoms of an r²SCAN superlattice line up the two layers, whose middles are held while the interfaces relax, and the barriers are the mean of its two interfaces'."}, "check_against_measurements": {"summary": "The barrier for holes was compared with five measured junctions (Schafranek et al., 2011; Treske et al., 2015; Baniecki et al., 2017; Kim et al., 2019; Hoffmann et al., 2026), which are too few for a verdict. Two of the five are photoemission values that their authors think 0.3 and 0.4 eV too small, and two more junctions were left out since laboratories disagree. Its mean error was 0.58 eV in a value, more than the measured values' mean size of 0.34 eV, and 0.43 eV in a change between two junctions, which beats predicting no change (0.73 eV) only through one of the five. Two barriers calculated as 1.1 eV were measured as 0.16 and 0.30 eV, and one calculated as −0.54 eV as 0.15 eV. HSE06, which hadn't been chosen beforehand, did better on the same five, with 0.37 eV in a value and 0.16 eV in a change. The barrier for electrons did worse than predicting no change, with a mean error of 1.2 eV on six junctions, whose values were derived from valence offsets and gaps, or from tunnelling fits that their authors call underestimates (Kim et al., 2017 and 2019; Cho et al., 2021). Alloys and the gaps are unchecked.", "properties": {"barrier for holes": {"bar": "missed, with too few cases, an error in a change of 0.43 eV, against a bar of 0.35 and 0.73 for predicting no change, and an error in a value of 0.58 eV, against a bar of 0.17", "least_change_taken_as_resolved": "0.75 eV"}}, "failed": {"barrier for electrons": "an error in a change of 0.83 eV, against a bar of 0.13 and 0.27 for predicting no change"}}, "warnings": "An alloy is one small ordered cell, the interfaces are undoped, and the atoms don't vibrate. Whether a layer could be grown, or would relax its strain, separate or take another structure, is untested. Each bulk layer keeps a centre of inversion, so a ferroelectric is calculated unpolarised. The superlattice's free planes can polarise. In five junctions with a titanate, barring their moves in the plane changed the r²SCAN line-up by up to 0.05 eV. Relaxed in the DFT code's r²SCAN, eleven alloys' lattice constants lay from 0.1% below to 0.8% above the interpolated ones, so an alloy's strains can be out by that much. Two B cations in equal amounts are in rock-salt order, whose gap may be far from a random alloy's. The layers share an AO plane at one interface and a BO₂ plane at the other, and the barriers are the mean of the two. Those planes leave no charge even where the cations' valences differ, so any electron gas is left out.", "definitions": "The barrier for electrons is the second layer's conduction edge less the first's, and that for holes is the first's valence edge less the second's. Of the four methods, the last is the result, and the only one that the check against measurements speaks of. The substrate only sets the lattice in the plane. Strain is positive under tension, against a lattice that in an alloy is interpolated linearly between calculated ones.", "barriers_from_the_first_layer_into_the_second_eV": {"r²SCAN": {"electrons": 2.485, "holes": 0.016}, "HSE06": {"electrons": 2.924, "holes": 0.035}, "dielectric-dependent hybrid": {"electrons": 2.952, "holes": 0.222}, "that hybrid with spin–orbit coupling": {"electrons": 2.977, "holes": 0.212}}, "calculated_alignment": "straddling (type I)", "layers": [{"material": "K₀.₅Na₀.₅Ta₀.₂₅Nb₀.₇₅O₃", "is_an_ordered_model_of_an_alloy": true, "strains_along_the_cell_vectors_in_the_plane_percent": [2.64, 2.64], "principal_strains_in_the_plane_percent": [2.64, 2.64], "strain_along_the_growth_percent": 0.18, "mean_bonds_A": {"Ta–O": 2.003, "Nb–O": 2.006}, "mean_B_O_B_angles_degrees": {"in the plane": 179.0, "across the plane": 180.0}, "electronic_permittivity_r2scan": 5.47, "share_of_exact_exchange": 0.183, "orbitals_of_the_edges_r2scan": {"valence": {"O 2p": 1.0}, "conduction": {"Ta 5d": 0.013, "Nb 4d": 0.986}}, "gap_eV": {"r²SCAN": 1.944, "HSE06": 2.824, "dielectric-dependent hybrid": 3.006, "that hybrid with spin–orbit coupling": 2.987}, "structure_before_relaxing_A": {"symbols": ["O", "O", "O", "O", "O", "O", "O", "O", "O", "O", "O", "O", "Ta", "Nb", "Nb", "Nb", "K", "Na", "K", "Na"], "cell": [[5.717, 0.0, 0.0], [0.0, 5.717, 0.0], [0.0, 0.0, 7.755828]], "positions": [[1.286325, 1.572175, -0.193875], [4.144825, 1.286325, 0.193875], [1.572175, 4.430675, -0.193875], [4.430675, 4.144825, 0.193875], [0.28588, 0.0, 1.938957], [2.57262, 2.8585, 1.938957], [1.286325, 1.572175, 4.071789], [4.144825, 1.286325, 3.684039], [1.572175, 4.430675, 4.071789], [4.430675, 4.144825, 3.684039], [-0.28588, 0.0, 5.816871], [3.14438, 2.8585, 5.816871], [0.0, 0.0, 0.0], [2.8585, 2.8585, 0.0], [0.0, 0.0, 3.877914], [2.8585, 2.8585, 3.877914], [2.8585, 0.0, 1.938957], [0.0, 2.8585, 1.938957], [2.8585, 0.0, 5.816871], [0.0, 2.8585, 5.816871]]}, "structure_after_relaxing_A": {"symbols": ["O", "O", "O", "O", "O", "O", "O", "O", "O", "O", "O", "O", "Ta", "Nb", "Nb", "Nb", "K", "Na", "K", "Na"], "cell": [[5.717, 0.0, 0.0], [0.0, 5.717, 0.0], [-1.3e-05, -1.8e-05, 7.891925]], "positions": [[1.414884, 1.438613, 7.891503], [4.302536, 1.439096, 0.000146], [1.414451, 4.277886, 7.89178], [4.302103, 4.278368, 0.000423], [0.000383, 0.000367, 1.973958], [2.858128, 2.858276, 1.971457], [1.417305, 1.442245, 3.946411], [4.300048, 1.442741, 3.945802], [1.416939, 4.274241, 3.946124], [4.299682, 4.274737, 3.945514], [5.716604, -0.000385, 5.917967], [2.858859, 2.858706, 5.920468], [0.0, -0.0, -0.0], [2.8585, 2.8585, -0.0], [-6e-06, -9e-06, 3.945963], [2.858494, 2.858491, 3.945963], [2.858454, -8e-06, 1.976457], [-0.000219, 2.858235, 1.979909], [2.858533, -1e-05, 5.915468], [0.000206, 2.858746, 5.912016]]}}, {"material": "LaScO₃", "is_an_ordered_model_of_an_alloy": false, "strains_along_the_cell_vectors_in_the_plane_percent": [-0.28, -0.28], "principal_strains_in_the_plane_percent": [-0.28, -0.28], "strain_along_the_growth_percent": 0.11, "mean_bonds_A": {"Sc–O": 2.101}, "mean_B_O_B_angles_degrees": {"in the plane": 149.2, "across the plane": 147.9}, "electronic_permittivity_r2scan": 4.64, "share_of_exact_exchange": 0.216, "orbitals_of_the_edges_r2scan": {"valence": {"O 2p": 0.96, "La 5p": 0.011, "La 5d": 0.019, "La 4f": 0.006}, "conduction": {"O 2p": 0.022, "Sc 3d": 0.63, "La 5d": 0.1, "La 4f": 0.247}}, "gap_eV": {"r²SCAN": 4.445, "HSE06": 5.783, "dielectric-dependent hybrid": 6.179, "that hybrid with spin–orbit coupling": 6.177}, "structure_before_relaxing_A": {"symbols": ["O", "O", "O", "O", "O", "O", "O", "O", "O", "O", "O", "O", "Sc", "Sc", "Sc", "Sc", "La", "La", "La", "La"], "cell": [[5.717, 0.0, 0.0], [0.0, 5.717, 0.0], [0.0, 0.0, 8.120606]], "positions": [[1.286325, 1.572175, -0.203032], [4.144825, 1.286325, 0.203032], [1.572175, 4.430675, -0.203032], [4.430675, 4.144825, 0.203032], [0.285826, 0.0, 2.030151], [2.572674, 2.8585, 2.030151], [1.286325, 1.572175, 4.263335], [4.144825, 1.286325, 3.857271], [1.572175, 4.430675, 4.263335], [4.430675, 4.144825, 3.857271], [-0.285826, 0.0, 6.090454], [3.144326, 2.8585, 6.090454], [0.0, 0.0, 0.0], [2.8585, 2.8585, 0.0], [0.0, 0.0, 4.060303], [2.8585, 2.8585, 4.060303], [2.8585, 0.0, 2.030151], [0.0, 2.8585, 2.030151], [2.8585, 0.0, 6.090454], [0.0, 2.8585, 6.090454]]}, "structure_after_relaxing_A": {"symbols": ["O", "O", "O", "O", "O", "O", "O", "O", "O", "O", "O", "O", "Sc", "Sc", "Sc", "Sc", "La", "La", "La", "La"], "cell": [[5.717, 0.0, 0.0], [0.0, 5.717, 0.0], [0.0, 0.0, 8.116305]], "positions": [[1.177457, 1.687109, 7.692404], [4.035957, 1.171391, 0.423901], [1.681043, 4.545609, 7.692404], [4.539543, 4.029891, 0.423901], [0.558546, 0.171115, 2.029076], [2.299954, 3.029615, 2.029076], [1.177457, 1.687109, 4.482054], [4.035957, 1.171391, 3.634252], [1.681043, 4.545609, 4.482054], [4.539543, 4.029891, 3.634252], [5.158454, -0.171115, 6.087229], [3.417046, 2.687385, 6.087229], [0.0, -0.0, -0.0], [2.8585, 2.8585, -0.0], [-0.0, -0.0, 4.058153], [2.8585, 2.8585, 4.058153], [2.914246, -0.226996, 2.029076], [-0.055746, 2.631504, 2.029076], [2.802754, 0.226996, 6.087229], [0.055746, 3.085496, 6.087229]]}}], "superlattice": {"thicknesses_A": {"K₀.₅Na₀.₅Ta₀.₂₅Nb₀.₇₅O₃": 21.7, "LaScO₃": 26.4}, "atoms_held": [1, 3, 6, 8, 11, 14, 17, 20, 23, 26, 29, 31, 34, 36, 39, 42, 45, 48, 51, 53, 56, 59, 63, 66, 70, 73, 76, 79, 82, 85, 89, 92, 95, 98, 102, 105, 108, 111, 115, 118], "structure_before_relaxing_A": {"symbols": ["O", "O", "O", "O", "O", "O", "O", "O", "O", "O", "O", "O", "O", "O", "O", "O", "O", "O", "O", "O", "O", "O", "O", "O", "O", "O", "O", "O", "O", "O", "O", "O", "O", "Ta", "Ta", "Ta", "Nb", "Nb", "Nb", "Nb", "Nb", "Nb", "Nb", "Nb", "K", "K", "K", "Na", "Na", "Na", "K", "K", "Na", "Na", "Na", "O", "O", "O", "O", "O", "O", "O", "O", "O", "O", "O", "O", "O", "O", "O", "O", "O", "O", "O", "O", "O", "O", "O", "O", "O", "O", "O", "O", "O", "O", "O", "O", "O", "O", "O", "O", "O", "O", "O", "Sc", "Sc", "Sc", "Sc", "Sc", "Sc", "Sc", "Sc", "Sc", "Sc", "Sc", "Sc", "Sc", "La", "La", "La", "La", "La", "La", "La", "La", "La", "La", "La", "La", "La"], "cell": [[5.717, 0.0, 0.0], [0.0, 5.717, 0.0], [-3.6e-05, -5e-05, 48.080785]], "positions": [[1.414861, 1.438582, 48.080363], [1.414884, 1.438613, 7.891503], [1.414871, 1.438595, 15.783428], [4.302523, 1.439078, 7.892071], [4.30251, 1.43906, 15.783996], [1.414428, 4.277855, 48.08064], [1.414451, 4.277886, 7.89178], [1.414438, 4.277868, 15.783705], [4.30209, 4.27835, 7.892348], [4.302077, 4.278332, 15.784273], [0.000383, 0.000367, 1.973958], [0.00037, 0.000349, 9.865883], [0.000357, 0.000331, 17.757808], [2.858128, 2.858276, 1.971457], [2.858115, 2.858258, 9.863382], [2.858102, 2.85824, 17.755307], [1.417305, 1.442245, 3.946411], [1.417292, 1.442227, 11.838336], [1.417279, 1.442209, 19.730261], [4.300048, 1.442741, 3.945802], [4.300035, 1.442723, 11.837727], [4.300022, 1.442705, 19.729652], [1.416939, 4.274241, 3.946124], [1.416926, 4.274223, 11.838049], [1.416913, 4.274205, 19.729974], [4.299682, 4.274737, 3.945514], [4.299669, 4.274719, 11.837439], [4.299656, 4.274701, 19.729364], [5.716604, 5.716615, 5.917967], [5.716591, 5.716597, 13.809892], [2.858859, 2.858706, 5.920468], [2.858846, 2.858688, 13.812393], [2.858833, 2.85867, 21.704318], [-0.0, 0.0, -0.0], [5.716987, 5.716982, 7.891925], [5.716974, 5.716964, 15.78385], [2.858487, 2.858482, 7.891925], [2.858474, 2.858464, 15.78385], [5.716994, 5.716991, 3.945963], [5.716981, 5.716973, 11.837888], [5.716968, 5.716955, 19.729813], [2.858494, 2.858491, 3.945963], [2.858481, 2.858473, 11.837888], [2.858468, 2.858455, 19.729813], [2.858454, 5.716992, 1.976457], [2.858441, 5.716974, 9.868382], [2.858428, 5.716956, 17.760307], [5.716781, 2.858235, 1.979909], [5.716768, 2.858217, 9.871834], [5.716755, 2.858199, 17.763759], [2.858533, 5.71699, 5.915468], [2.85852, 5.716972, 13.807393], [0.000206, 2.858746, 5.912016], [0.000193, 2.858728, 13.803941], [0.00018, 2.85871, 21.695866], [1.177421, 1.68706, 23.307969], [1.177421, 1.68706, 31.424274], [1.177421, 1.68706, 39.540579], [4.035921, 1.171341, 24.155771], [4.035921, 1.171341, 32.272076], [4.035921, 1.171342, 40.388381], [4.035957, 1.171391, 0.423901], [1.681007, 4.545559, 23.307969], [1.681007, 4.54556, 31.424274], [1.681007, 4.545559, 39.540579], [4.539507, 4.029842, 24.155771], [4.539507, 4.029842, 32.272076], [4.539507, 4.029842, 40.388381], [4.539543, 4.029891, 0.423901], [0.55851, 0.171065, 25.760946], [0.55851, 0.171065, 33.877251], [0.55851, 0.171065, 41.993556], [2.299918, 3.029566, 25.760946], [2.299918, 3.029566, 33.877251], [2.299918, 3.029566, 41.993556], [1.177421, 1.68706, 28.213924], [1.177421, 1.68706, 36.330229], [1.177421, 1.68706, 44.446534], [4.035921, 1.171341, 27.366122], [4.035921, 1.171341, 35.482427], [4.035921, 1.171341, 43.598732], [1.681007, 4.545559, 28.213924], [1.681007, 4.545559, 36.330229], [1.681007, 4.545559, 44.446534], [4.539507, 4.029842, 27.366122], [4.539507, 4.029842, 35.482427], [4.539507, 4.029842, 43.598732], [5.158418, 5.545836, 21.702794], [5.158418, 5.545836, 29.819099], [5.158418, 5.545836, 37.935404], [5.158418, 5.545836, 46.051709], [3.41701, 2.687336, 29.819099], [3.41701, 2.687336, 37.935404], [3.41701, 2.687336, 46.051709], [5.716964, 5.71695, 23.73187], [5.716964, 5.71695, 31.848175], [5.716964, 5.71695, 39.96448], [2.858464, 2.85845, 23.73187], [2.858464, 2.85845, 31.848175], [2.858464, 2.85845, 39.96448], [2.8585, 2.8585, -0.0], [5.716964, 5.71695, 27.790023], [5.716964, 5.71695, 35.906328], [5.716964, 5.71695, 44.022633], [2.858464, 2.85845, 27.790023], [2.858464, 2.85845, 35.906328], [2.858464, 2.85845, 44.022633], [2.91421, 5.489954, 25.760946], [2.91421, 5.489954, 33.877251], [2.91421, 5.489954, 41.993556], [5.661218, 2.631455, 25.760946], [5.661218, 2.631455, 33.877251], [5.661218, 2.631455, 41.993556], [2.802718, 0.226946, 21.702794], [2.802718, 0.226946, 29.819099], [2.802718, 0.226946, 37.935404], [2.802718, 0.226946, 46.051709], [0.05571, 3.085446, 29.819099], [0.05571, 3.085446, 37.935404], [0.05571, 3.085446, 46.051709]]}, "structure_after_relaxing_A": {"symbols": ["O", "O", "O", "O", "O", "O", "O", "O", "O", "O", "O", "O", "O", "O", "O", "O", "O", "O", "O", "O", "O", "O", "O", "O", "O", "O", "O", "O", "O", "O", "O", "O", "O", "Ta", "Ta", "Ta", "Nb", "Nb", "Nb", "Nb", "Nb", "Nb", "Nb", "Nb", "K", "K", "K", "Na", "Na", "Na", "K", "K", "Na", "Na", "Na", "O", "O", "O", "O", "O", "O", "O", "O", "O", "O", "O", "O", "O", "O", "O", "O", "O", "O", "O", "O", "O", "O", "O", "O", "O", "O", "O", "O", "O", "O", "O", "O", "O", "O", "O", "O", "O", "O", "O", "Sc", "Sc", "Sc", "Sc", "Sc", "Sc", "Sc", "Sc", "Sc", "Sc", "Sc", "Sc", "Sc", "La", "La", "La", "La", "La", "La", "La", "La", "La", "La", "La", "La", "La"], "cell": [[5.717, 0.0, 0.0], [0.0, 5.717, 0.0], [-3.6e-05, -5e-05, 48.080785]], "positions": [[1.281961, 1.472734, 47.638762], [1.414884, 1.438613, 7.891503], [1.400014, 1.425406, 15.722912], [4.302523, 1.439078, 7.892071], [4.309877, 1.428961, 15.830076], [1.549949, 4.462701, 47.646269], [1.414451, 4.277886, 7.89178], [1.407118, 4.255192, 15.736708], [4.30209, 4.27835, 7.892348], [4.273611, 4.257374, 15.844016], [0.180991, 0.073572, 1.941288], [0.00037, 0.000349, 9.865883], [0.138957, -0.054993, 17.751868], [2.58154, 2.847306, 2.053269], [2.858115, 2.858258, 9.863382], [2.653159, 2.807302, 17.756027], [1.371356, 1.442995, 4.058463], [1.417292, 1.442227, 11.838336], [1.354413, 1.449566, 19.982089], [4.275125, 1.445958, 3.880179], [4.300035, 1.442723, 11.837727], [4.191879, 1.263921, 19.60586], [1.383882, 4.317613, 4.015676], [1.416926, 4.274223, 11.838049], [1.653523, 4.411738, 19.959795], [4.29348, 4.268575, 3.855489], [4.299669, 4.274719, 11.837439], [4.451602, 4.118212, 19.456281], [5.655683, 5.709588, 5.929204], [5.716591, 5.716597, 13.809892], [2.832429, 2.872707, 5.926276], [2.858846, 2.858688, 13.812393], [3.271842, 2.775708, 21.601697], [-0.029637, -0.001058, 0.030619], [5.716987, 5.716982, 7.891925], [5.721661, 5.872347, 15.785472], [2.858487, 2.858482, 7.891925], [2.836452, 3.002051, 15.788867], [5.887426, 5.735611, 3.985835], [5.716981, 5.716973, 11.837888], [5.696848, 5.873191, 19.741851], [3.029363, 2.86327, 3.906602], [2.858481, 2.858473, 11.837888], [2.958921, 3.045868, 19.726471], [2.910661, 5.701566, 1.992591], [2.858441, 5.716974, 9.868382], [2.842156, 5.79574, 17.708546], [5.869614, 2.894116, 2.17738], [5.716768, 2.858217, 9.871834], [5.780983, 3.120793, 17.603464], [2.912122, 5.72008, 5.932599], [2.85852, 5.716972, 13.807393], [0.199348, 2.874581, 5.989276], [0.000193, 2.858728, 13.803941], [0.052837, 3.072312, 21.817999], [1.260852, 1.635783, 23.288749], [1.177421, 1.68706, 31.424274], [1.177802, 1.684946, 39.541518], [4.045427, 1.165859, 24.00252], [4.035921, 1.171341, 32.272076], [4.038367, 1.169427, 40.398165], [4.195514, 1.201293, 0.001783], [1.796304, 4.634695, 23.407123], [1.681007, 4.54556, 31.424274], [1.682463, 4.544295, 39.54518], [4.523984, 4.074692, 24.177789], [4.539507, 4.029842, 32.272076], [4.541047, 4.027534, 40.39686], [4.593303, 4.088806, 0.150431], [0.547673, 0.182443, 25.738053], [0.55851, 0.171065, 33.877251], [0.554072, 0.169472, 41.992103], [2.309535, 3.012099, 25.739726], [2.299918, 3.029566, 33.877251], [2.304726, 3.018339, 41.989235], [1.196027, 1.681818, 28.214682], [1.177421, 1.68706, 36.330229], [1.160261, 1.68616, 44.440769], [4.055093, 1.188682, 27.330627], [4.035921, 1.171341, 35.482427], [4.016932, 1.132621, 43.656732], [1.686797, 4.546444, 28.196166], [1.681007, 4.545559, 36.330229], [1.71499, 4.565233, 44.394523], [4.548235, 4.035246, 27.34373], [4.539507, 4.029842, 35.482427], [4.562924, 3.999343, 43.626633], [5.325926, 5.516177, 21.597041], [5.160468, 5.54824, 29.809346], [5.158418, 5.545836, 37.935404], [5.265996, 5.541762, 46.06067], [3.422692, 2.688252, 29.811811], [3.41701, 2.687336, 37.935404], [3.339601, 2.753468, 46.034623], [5.775429, 5.702079, 23.719304], [5.716964, 5.71695, 31.848175], [5.716227, 5.715124, 39.960631], [2.834119, 2.884536, 23.723105], [2.858464, 2.85845, 31.848175], [2.860598, 2.855209, 39.962767], [2.909801, 2.887381, 0.021242], [5.72293, 5.725175, 27.771085], [5.716964, 5.71695, 35.906328], [5.740342, 5.692057, 44.008459], [2.868782, 2.862888, 27.773823], [2.858464, 2.85845, 35.906328], [2.843551, 2.850428, 44.022495], [2.932725, 5.501214, 25.718498], [2.91421, 5.489954, 33.877251], [2.914982, 5.479633, 42.000761], [5.661246, 2.648678, 25.708921], [5.661218, 2.631455, 33.877251], [5.665366, 2.623989, 41.997288], [2.833998, 0.274039, 21.850518], [2.800817, 0.22778, 29.807576], [2.802718, 0.226946, 37.935404], [2.829245, 0.197669, 46.029787], [0.061826, 3.086199, 29.802401], [0.05571, 3.085446, 37.935404], [0.010611, 3.012058, 46.088704]]}}, "run_times": ["r²SCAN relaxation of a strained layer in the DFT code, 4 runs (20 atoms): 51 to 89 s each on 16 vCPUs (Intel Xeon).", "r²SCAN bands and permittivity of a strained layer in the DFT code, 2 runs (20 atoms): 106 to 120 s each on 16 vCPUs (Intel Xeon).", "r²SCAN, HSE06, dielectric-dependent hybrid and spin–orbit levels of a strained layer in the DFT code, 2 runs (20 atoms): 240 to 378 s each on 16 vCPUs (Intel Xeon).", "r²SCAN relaxation of the superlattice (120 atoms): 386 s on 16 vCPUs (Intel Xeon)."]}